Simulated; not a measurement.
{"formula": "Ta3Mo4", "space_group": "R-3m", "property": "optical response and colour of a metal", "method": {"name": "r²SCAN", "program": "dft", "known_error": "In our tests on 21 metals, its reflectance near 633 nm missed the measured one by 4 percentage points in the median, but by 19 to 28 in copper, TiN and AuAl₂, and in an earlier test by 38 in VN."}, "notes": ["The spectrum is that of independent particles, without local fields or spin–orbit coupling. The free electrons' damping isn't calculated, but taken as 0.1 eV. The transitions between bands are smeared by 0.1 eV, and their lifetimes, which would smooth peaks and dips, are left out.", "A reflectance is a flat surface's at normal incidence, and the colour is that of its mirror reflection in daylight. They and ε are means over polarisations. The film is free-standing and has that mean ε, and the sunlight is AM1.5G. The sphere is far smaller than the wavelength, and a value for a range is a mean over photon energy.", "The lowest plasmon is taken as the first energy at which ε₁ rises through zero with an ε₂ under 2, or under 5 if that zero is sharp. The strongest peak of energy loss can lie far higher. Over 8 eV ε₁ often grazes zero, so the plasmon can be many eV wide, and another zero could have counted. Its energy hasn't been tested against measurement."], "structure": {"cell": {"a": 4.508, "c": 19.692}, "sites": [["Ta", "3a", 0, 0, 0], ["Ta", "6c", 0, 0, 0.4264], ["Mo", "6c", 0, 0, 0.1463], ["Mo", "6c", 0, 0, 0.2839]], "relaxed_in": "r²SCAN", "starting_structure": "a calculated one from the Alexandria database"}, "values": {"unscreened_plasma_energy_of_free_electrons_eV": 6.52, "least_unscreened_plasma_energy_over_polarisations_eV": 5.96, "polarisation_of_plasmon_and_onset": "across c", "lowest_plasmon_eV": 10.96, "interband_onset_eV": null, "reflectance_percent": {"450 nm": 56, "550 nm": 57, "633 nm": 60, "650 nm": 60}, "permittivity_at_633_nm": {"ε1": -1.7, "ε2": 27}, "interband_ε2": {"0.5 eV": 77, "0.75 eV": 39, "1 eV": 35, "1.25 eV": 38, "1.5 eV": 33, "2 eV": 26, "3 eV": 22, "5 eV": 21}, "plasmonic_quality_−ε1/ε2_at_633_nm": 0.06, "colour_CIELAB": {"L*": 80, "a*": 1, "b*": 2, "C*": 2}, "sunlight_absorbed_by_an_opaque_piece_percent": 35, "daylight_through_a_10_nm_film_percent": 17, "width_of_hyperbolic_range_eV": 0.0, "absorption_of_a_small_sphere_in_water_um2_per_um3": {"400 to 700 nm": 11, "700 to 1350 nm": 4.0}, "mean_interband_ε2_from_800_to_2500_nm": 41}, "ground_state": {"method": "r²SCAN", "program": "dft", "energy_above_hull_meV_per_atom": 0, "magnetic_order": "none"}, "notes_on_the_results": {"notes": ["The free electrons' plasma energy is 6.52 eV (6.8 across c and 6.0 along c). The plasmon is given for light polarised across c, where the crystal conducts best. That polarisation's ε₁ first rises through zero at 2.10 eV, but with an ε₂ of 26 that is too damped to count as a plasmon. The lowest zero that is sharp, or has little loss, is the plasmon at 10.96 eV.", "For light polarised across c, the ε₂ of the transitions between bands is already over 1 at 0.3 eV, the lowest energy that is looked at, so no onset is given. A clear window, in which it stays under 1 just above the plasmon, is looked for only where the plasmon lies under 5 eV.", "The absorption of a small sphere of it in water has no strong, clear peak between 0.5 and 5 eV, but rises to 26 μm² per μm³ by 5 eV. The sphere's plasmon needs ε₁ near −3.5 and a small ε₂.", "From 2.10 eV to 2.59 eV, ε₁ is negative for one polarisation and positive for another, and that is the widest of several such stretches. But to count as hyperbolic it has to be larger in size than ε₂ in both, and no such range is 0.05 eV wide. Within that stretch it comes nearest at 2.44 eV, where ε is 1.0 + 25i across c and −1.5 + 24i along c."]}, "run_times": {"this_property": ["r²SCAN single point with independent-particle optics (7 atoms, 675 k-points, 70 empty bands): 6.1 min on 4 vCPUs (AMD EPYC)."]}}